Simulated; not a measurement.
{"formula": "NdAl2Ge2", "space_group": "P-3m1", "property": "orbital make-up of the electronic states", "method": {"name": "r²SCAN, with Löwdin's projections of the states", "program": "our DFT code", "known_error": "In our tests on 61 crystals, our DFT code and VASP agreed within 0.05 eV on a centre and 1 point on a share nine times in ten, but another choice of orbitals often changes a share by 10 to 60% of itself, and typically moves a centre by 0.1 eV, or by 0.3 for an early metal's d and 0.7 for a metal's p."}, "notes": ["Our DFT code projects the states on free atoms' orbitals, made orthogonal by Löwdin's method, and our own script averages over energy, so counts and shares are approximate.", "A shell's centre is the mean energy of the middle 80% of its filled states, over all its element's atoms, and its marks are the means around their 10% and 90% points. Its count includes its share of the bonds, so a formally empty shell has one too.", "Energies are from the Fermi level, and states are counted down to −17 eV. A shell may have gaps between its marks, so its centre is a mean and needn't be a level. Weight in a distant band can pull a mark far out, and the centre too.", "Densities of states are of both spins, and are converged to about 5%, except beside narrow peaks and in dips. Those at the Fermi level are averaged over about 0.1 eV, so beside a steep edge they take in its tail.", "The rest of the states lies in shells that aren't named, such as most elements' outer s, or in no orbital, as between the atoms. Most metals' empty p shells aren't projected on, so their neighbours' counts and shares take in part of that weight.", "The d shell of Nd is wide enough to take in part of the neighbours' states, so its weight in the filled states and at the Fermi level can be too high.", "The remaining notes are on the crystal's structure and ground state.", "Nd is calculated as trivalent, with its 4f electrons held in the core, so their moment and levels are left out. Its PAW file is pslibrary's, regenerated with an added f projector that was set by agreement with VASP."], "structure": {"cell": {"a": 4.267, "c": 6.892}, "sites": [["Nd", "1a", 0, 0, 0], ["Al", "2d", "1/3", "2/3", 0.3605], ["Ge", "2d", "1/3", "2/3", 0.7314]], "relaxed_in": "r²SCAN", "starting_structure": "a measured one from the Crystallography Open Database"}, "values": {"filled_shells": {"Nd 5d": {"electrons_per_atom": 2.2, "centre_eV": -2.86, "lower_mark_eV": -7.6, "upper_mark_eV": -0.4}, "Al 3p": {"electrons_per_atom": 1.8, "centre_eV": -4.97, "lower_mark_eV": -10.2, "upper_mark_eV": -1.8}, "Ge 4s": {"electrons_per_atom": 1.3, "centre_eV": -9.44, "lower_mark_eV": -11.2, "upper_mark_eV": -4.7}, "Ge 4p": {"electrons_per_atom": 3.2, "centre_eV": -3.49, "lower_mark_eV": -6.2, "upper_mark_eV": -1.6}}, "states_at_the_fermi_level_per_eV_per_atom": 0.31, "mean_states_per_eV_per_atom_in_ranges_from_the_fermi_level": {"−1.5 to 0 eV": 0.19, "−0.3 to 0 eV": 0.28, "0 to 0.3 eV": 0.38, "0 to 1.5 eV": 0.43}, "shares_at_the_fermi_level_percent": {"Nd 5d": 48, "Al 3p": 16, "Ge 4p": 15, "Ge 4s": 5, "the rest": 17}, "states_at_the_fermi_level_per_eV_per_atom_of_its_element": {"Nd 5d": 0.75, "Al 3p": 0.12, "Ge 4s": 0.035, "Ge 4p": 0.12}}, "ground_state": {"method": "r²SCAN", "program": "our DFT code", "energy_above_hull_meV_per_atom": 0, "magnetic_order_without_4f_moments": "none"}, "notes_on_the_results": {"notes": ["Within 1.5 eV of the Fermi level the density of states, per eV and atom and averaged over about 0.1 eV, is highest (0.64) at the upper end of that range. Within 1.5 eV of the Fermi level it is lowest (0.11) at −1.15 eV."]}, "run_times": {"this_property": ["Our DFT code, r²SCAN single point with density of states (5 atoms, 500 k-points, 3,240-point k-mesh for the density of states): 21 s on 4 vCPUs (AMD EPYC)."]}}